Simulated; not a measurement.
{"material": "CrP₂ on β-Ga₂O₃(001)", "family": "contacts to zinc oxide and gallium oxide", "design": {"semiconductor": "beta-Ga2O3", "face": "(001)", "contact": "CrP2"}, "name": "CrP₂ on β-Ga₂O₃(001)", "semiconductor": "beta-Ga2O3", "semiconductor_face": "(001)", "contact": "CrP2", "contact_structure": "relaxed from COD 2107004", "contact_space_group": "C2/m", "spin": "none, so any magnetic order is left out", "terminating_element": null, "segregated_element": null, "method": "Periodic cells of alternating semiconductor and contact, each with two interfaces and its own orientation of the contact, which takes the strain. The learned potential PET-MAD chose each cell's endings and arrangement. The DFT code then relaxed all but the semiconductor's middle in r²SCAN (PAW, 480 eV). A barrier joins r²SCAN's Fermi level to the bulk's HSE06 band edges through the electrostatic potential in that middle. It and the interface energy are means of the cell's two interfaces. The interface energy is against the bulk semiconductor and the strained contact, whose strain energy is the learned potential's, at the chemical potentials given, which are in the middle of any range that is left free, and against the pure element for any added atoms. That with no reservoir has each cell at the potentials that favour it least, of those that the two crystals allow. A relaxation has settled once its forces are under 0.12 eV/Å and the next step promises under 0.03 eV, or once they are under 0.35 eV/Å and two steps have gained under 0.03 eV.", "check_against_measurements": {"summary": "This method failed its comparison with measurements on such contacts. Against published electron barriers of 28 contacts on ZnO and β-Ga₂O₃, it was 0.57 eV off (root mean square), and 0.28 eV too low on average. The difference between two contacts was 0.75 eV off, which is worse than the 0.25 eV of predicting none, as it makes barriers vary with the metal far more than measured ones do. Compounds and interface energies are unchecked. That comparison came before the search was made to favour stoichiometric faces, and a rerun of most of its cases was still worse than predicting none. The calculated gaps of ZnO and β-Ga₂O₃ are only 2.50 and 4.19 eV, against a measured 3.35 (as quoted in Allen's thesis, University of Canterbury, 2008) and 4.88 (as quoted by Mock et al., Physical Review B 96, 245205, 2017), so hole barriers are probably too low. So these values are this method's, and aren't known to be a real contact's.", "properties": {}}, "notes": ["every interface is clean and at 0 K; the search lets the outer 3 to 4 Å of each crystal mix, which for a reactive metal can take up most or all of the contact, as that may be only 11 Å thick", "the search is short and can miss the lowest arrangement, and the barriers have no image lowering or band bending", "the k-mesh is shifted to leave out the zone's centre, so states at a band's very edge aren't sampled; a negative barrier means that the Fermi level lies in the band, and its size is rough", "in choosing the cells, any more or less O than a stoichiometric face has was priced at whichever end of the semiconductor's range of chemical potentials favours it least"], "caution": "Some of these results are doubtful; see the notes after them.", "electron_barrier_eV": 0.05, "hole_barrier_eV": 4.14, "hse06_band_gap_eV": 4.19, "interface_energy_J_per_m2": 1.13, "interface_energy_with_no_reservoir_J_per_m2": 1.13, "values_are": "means over the cells", "cells_without_a_result": 0, "barrier_standard_error_eV": 0.19, "barrier_standard_error_is": "from the 0.27 eV by which such a contact's cells usually scatter", "chemical_potentials_against_the_elements_eV": {"Ga": -2.61, "O": -1.74, "Cr": -0.66, "P": -0.33}, "cells": [{"contact_face": "(20-1)", "contact_strains_percent": [1.0, -0.7], "area_angstrom2": 37.2, "formula": "Cr16Ga32O48P32", "electron_barrier_eV": 0.02, "hole_barrier_eV": 4.16, "interface_energy_J_per_m2": 1.13, "k_mesh": [4, 4, 1], "largest_force_eV_per_angstrom": 0.073, "relaxation_settled": true, "thickest_mixed_layer_angstrom": 0.0, "contact_atoms": 48, "contact_atoms_over_3.6_angstrom_from_the_semiconductors": 32, "structure_from_the_learned_potential": {"lattice_angstrom": [[-6.077, 0.0, 0.0], [1.519, -6.128, 0.0], [-3.031, 3.037, 39.264]], "species": ["P", "P", "P", "P", "Cr", "Cr", "Cr", "Cr", "P", "P", "P", "P", "O", "O", "Ga", "Ga", "O", "O", "Ga", "Ga", "O", "O", "O", "O", "Ga", "Ga", "O", "O", "Ga", "Ga", "O", "O", "O", "O", "Ga", "Ga", "O", "O", "Ga", "Ga", "O", "O", "O", "O", "Ga", "Ga", "O", "O", "Ga", "Ga", "O", "O", "O", "O", "Ga", "Ga", "O", "O", "Ga", "Ga", "O", "O", "O", "O", "Ga", "Ga", "O", "O", "Ga", "Ga", "O", "O", "O", "O", "Ga", "Ga", "O", "O", "Ga", "Ga", "O", "O", "O", "O", "Ga", "Ga", "O", "O", "Ga", "Ga", "O", "O", "P", "P", "P", "P", "Cr", "Cr", "Cr", "Cr", "P", "P", "P", "P", "P", "P", "P", "P", "Cr", "Cr", "Cr", "Cr", "P", "P", "P", "P", "P", "P", "P", "P", "Cr", "Cr", "Cr", "Cr", "P", "P", "P", "P"], "cartesian_positions_angstrom": [[0.003, -4.872, -14.823], [-3.035, -4.872, -14.823], [-4.554, -2.164, -14.513], [-1.516, -2.164, -14.513], [0.003, -0.507, -13.955], [-3.036, -0.507, -13.955], [-4.556, -4.07, -13.26], [-1.517, -4.07, -13.26], [-3.037, -2.429, -12.468], [0.001, -2.429, -12.468], [0.001, -5.62, -12.364], [-3.037, -5.619, -12.364], [-0.0, -6.014, -10.766], [-3.038, -6.013, -10.766], [0.001, -2.756, -10.176], [-3.038, -2.755, -10.176], [-4.557, -3.783, -9.822], [-1.519, -3.783, -9.822], [-1.521, -5.649, -9.452], [-4.559, -5.649, -9.452], [-3.038, -1.408, -8.869], [-0.002, -1.408, -8.868], [-3.039, -5.508, -8.133], [-0.0, -5.509, -8.133], [-4.558, -1.284, -7.409], [-1.52, -1.284, -7.408], [-1.52, -3.188, -7.13], [-4.558, -3.187, -7.13], [-0.001, -4.168, -6.791], [-3.039, -4.168, -6.791], [-0.0, -0.917, -6.281], [-3.039, -0.917, -6.281], [-3.039, -4.656, -5.045], [-0.0, -4.656, -5.045], [0.0, -1.377, -4.484], [-3.038, -1.377, -4.484], [-4.557, -2.371, -4.196], [-1.519, -2.371, -4.196], [-4.557, -4.28, -3.866], [-1.519, -4.28, -3.866], [0.0, -0.043, -3.178], [-3.038, -0.043, -3.178], [-3.038, -4.115, -2.462], [0.0, -4.115, -2.462], [-3.038, -6.005, -1.775], [0.0, -6.005, -1.775], [-4.557, -1.787, -1.445], [-1.519, -1.787, -1.445], [-3.038, -2.78, -1.156], [0.0, -2.78, -1.156], [-4.557, -5.652, -0.616], [-1.519, -5.652, -0.616], [-3.038, -3.248, 0.616], [0.0, -3.248, 0.616], [-4.557, -6.119, 1.156], [-1.519, -6.119, 1.156], [-4.557, -0.985, 1.445], [-1.519, -0.985, 1.445], [-4.557, -2.894, 1.775], [-1.519, -2.894, 1.775], [-4.557, -4.785, 2.462], [-1.519, -4.785, 2.462], [-3.038, -2.729, 3.178], [0.0, -2.729, 3.178], [-3.038, -4.619, 3.866], [0.0, -4.619, 3.866], [-4.557, -0.401, 4.196], [-1.519, -0.401, 4.196], [-3.038, -1.394, 4.484], [0.0, -1.394, 4.484], [-4.557, -4.244, 5.045], [-1.519, -4.244, 5.045], [-3.038, -1.853, 6.282], [-0.0, -1.853, 6.281], [-1.517, -4.731, 6.792], [-4.556, -4.731, 6.792], [-3.037, -5.712, 7.129], [0.002, -5.713, 7.128], [-1.519, -1.487, 7.41], [-4.558, -1.487, 7.409], [-1.519, -3.391, 8.132], [-4.556, -3.39, 8.132], [-3.039, -1.363, 8.868], [0.002, -1.363, 8.868], [-3.037, -3.25, 9.452], [0.001, -3.25, 9.451], [0.002, -5.116, 9.821], [-3.036, -5.116, 9.82], [-3.036, -0.014, 10.175], [0.002, -0.014, 10.175], [-1.516, -2.889, 10.764], [-4.555, -2.889, 10.764], [-1.514, -3.281, 12.362], [-4.552, -3.281, 12.362], [-3.032, -0.343, 12.467], [0.006, -0.343, 12.467], [0.006, -4.828, 13.256], [-3.033, -4.828, 13.256], [-3.032, -2.264, 13.949], [0.006, -2.264, 13.949], [-1.512, -0.611, 14.513], [-4.55, -0.611, 14.513], [-4.549, -4.029, 14.823], [-1.511, -4.029, 14.823], [-3.028, -2.686, 16.386], [0.01, -2.686, 16.386], [-1.509, -0.002, 16.624], [-4.548, -0.002, 16.624], [-1.51, -4.441, 17.152], [-4.548, -4.441, 17.152], [-1.512, -1.841, 18.066], [-4.55, -1.841, 18.066], [-3.029, -0.168, 18.584], [0.009, -0.168, 18.584], [0.01, -3.593, 18.826], [-3.028, -3.593, 18.826], [-1.508, -2.271, 20.438], [-4.546, -2.271, 20.438], [-4.547, -5.697, 20.681], [-1.508, -5.697, 20.681], [0.01, -4.022, 21.192], [-3.029, -4.022, 21.192], [0.008, -1.422, 22.107], [-3.03, -1.422, 22.107], [0.01, -5.862, 22.641], [-3.028, -5.862, 22.641], [-4.546, -3.177, 22.876], [-1.508, -3.177, 22.876]]}, "structure_relaxed_in_r2scan": {"lattice_angstrom": [[-6.077, 0.0, 0.0], [1.519, -6.128, 0.0], [-3.038, 3.04, 39.304]], "species": ["P", "P", "P", "P", "Cr", "Cr", "Cr", "Cr", "P", "P", "P", "P", "O", "O", "Ga", "Ga", "O", "O", "Ga", "Ga", "O", "O", "O", "O", "Ga", "Ga", "O", "O", "Ga", "Ga", "O", "O", "O", "O", "Ga", "Ga", "O", "O", "Ga", "Ga", "O", "O", "O", "O", "Ga", "Ga", "O", "O", "Ga", "Ga", "O", "O", "O", "O", "Ga", "Ga", "O", "O", "Ga", "Ga", "O", "O", "O", "O", "Ga", "Ga", "O", "O", "Ga", "Ga", "O", "O", "O", "O", "Ga", "Ga", "O", "O", "Ga", "Ga", "O", "O", "O", "O", "Ga", "Ga", "O", "O", "Ga", "Ga", "O", "O", "P", "P", "P", "P", "Cr", "Cr", "Cr", "Cr", "P", "P", "P", "P", "P", "P", "P", "P", "Cr", "Cr", "Cr", "Cr", "P", "P", "P", "P", "P", "P", "P", "P", "Cr", "Cr", "Cr", "Cr", "P", "P", "P", "P"], "cartesian_positions_angstrom": [[0.0, -4.902, -14.839], [-3.038, -4.902, -14.839], [-4.554, -2.197, -14.52], [-1.516, -2.197, -14.52], [-0.003, -0.522, -13.923], [-3.041, -0.522, -13.923], [-4.554, -4.094, -13.282], [-1.516, -4.094, -13.282], [-3.039, -2.448, -12.459], [-0.0, -2.448, -12.459], [0.004, -5.615, -12.357], [-3.034, -5.615, -12.357], [0.002, -6.016, -10.73], [-3.037, -6.015, -10.73], [-0.002, -2.743, -10.175], [-3.04, -2.743, -10.175], [-4.559, -3.769, -9.755], [-1.52, -3.769, -9.755], [-1.518, -5.641, -9.467], [-4.557, -5.641, -9.467], [-3.038, -1.403, -8.817], [-0.0, -1.403, -8.817], [-3.039, -5.499, -8.11], [-0.0, -5.499, -8.11], [-4.558, -1.268, -7.417], [-1.519, -1.268, -7.417], [-1.519, -3.168, -7.06], [-4.558, -3.168, -7.06], [-0.0, -4.161, -6.797], [-3.038, -4.161, -6.797], [-0.0, -0.902, -6.256], [-3.038, -0.902, -6.256], [-3.038, -4.636, -5.024], [0.0, -4.636, -5.024], [0.0, -1.377, -4.484], [-3.038, -1.377, -4.484], [-4.557, -2.371, -4.196], [-1.519, -2.371, -4.196], [-4.557, -4.28, -3.866], [-1.519, -4.28, -3.866], [0.0, -0.043, -3.178], [-3.038, -0.043, -3.178], [-3.038, -4.115, -2.462], [0.0, -4.115, -2.462], [-3.038, -6.005, -1.775], [0.0, -6.005, -1.775], [-4.557, -1.787, -1.445], [-1.519, -1.787, -1.445], [-3.038, -2.78, -1.156], [0.0, -2.78, -1.156], [-4.557, -5.652, -0.616], [-1.519, -5.652, -0.616], [-3.038, -3.248, 0.616], [0.0, -3.248, 0.616], [-4.557, -6.119, 1.156], [-1.519, -6.119, 1.156], [-4.557, -0.985, 1.445], [-1.519, -0.985, 1.445], [-4.557, -2.894, 1.775], [-1.519, -2.894, 1.775], [-4.557, -4.785, 2.462], [-1.519, -4.785, 2.462], [-3.038, -2.729, 3.178], [0.0, -2.729, 3.178], [-3.038, -4.619, 3.866], [0.0, -4.619, 3.866], [-4.557, -0.401, 4.196], [-1.519, -0.401, 4.196], [-3.038, -1.394, 4.484], [0.0, -1.394, 4.484], [-4.557, -4.263, 5.023], [-1.519, -4.263, 5.023], [-3.036, -1.869, 6.255], [0.002, -1.87, 6.255], [-1.517, -4.738, 6.796], [-4.555, -4.738, 6.796], [-3.036, -5.731, 7.059], [0.002, -5.731, 7.059], [-1.516, -1.503, 7.416], [-4.555, -1.503, 7.416], [-1.516, -3.4, 8.109], [-4.554, -3.401, 8.109], [-3.034, -1.368, 8.816], [0.004, -1.368, 8.816], [-3.034, -3.258, 9.466], [0.004, -3.258, 9.466], [0.007, -5.13, 9.755], [-3.032, -5.13, 9.755], [-3.032, -0.028, 10.174], [0.007, -0.028, 10.174], [-1.515, -2.882, 10.728], [-4.553, -2.882, 10.728], [-1.515, -3.283, 12.355], [-4.553, -3.283, 12.355], [-3.029, -0.322, 12.457], [0.009, -0.322, 12.457], [0.005, -4.805, 13.28], [-3.033, -4.805, 13.28], [-3.026, -2.248, 13.921], [0.012, -2.248, 13.921], [-1.513, -0.573, 14.517], [-4.551, -0.573, 14.517], [-4.548, -3.996, 14.836], [-1.51, -3.996, 14.836], [-3.027, -2.656, 16.41], [0.011, -2.656, 16.41], [-1.518, 0.006, 16.635], [-4.556, 0.006, 16.635], [-1.504, -4.421, 17.181], [-4.542, -4.421, 17.181], [-1.518, -1.836, 18.076], [-4.557, -1.836, 18.076], [-3.022, -0.15, 18.592], [0.016, -0.15, 18.592], [0.005, -3.597, 18.84], [-3.033, -3.597, 18.84], [-1.513, -2.261, 20.461], [-4.551, -2.261, 20.461], [-4.562, -5.708, 20.708], [-1.524, -5.708, 20.708], [0.01, -4.022, 21.225], [-3.028, -4.022, 21.225], [-0.004, -1.437, 22.12], [-3.042, -1.437, 22.12], [0.01, -5.864, 22.666], [-3.029, -5.864, 22.666], [-4.558, -3.202, 22.89], [-1.519, -3.202, 22.89]]}}, {"contact_face": "(20-1)", "contact_strains_percent": [1.0, -0.7], "area_angstrom2": 37.2, "formula": "Cr16Ga32O48P32", "electron_barrier_eV": 0.07, "hole_barrier_eV": 4.11, "interface_energy_J_per_m2": 1.14, "k_mesh": [4, 4, 1], "largest_force_eV_per_angstrom": 0.101, "relaxation_settled": true, "thickest_mixed_layer_angstrom": 0.0, "contact_atoms": 48, "contact_atoms_over_3.6_angstrom_from_the_semiconductors": 36, "structure_from_the_learned_potential": {"lattice_angstrom": [[-6.077, 0.0, 0.0], [1.519, -6.128, 0.0], [-1.51, 1.666, 39.363]], "species": ["P", "P", "P", "P", "Cr", "Cr", "Cr", "Cr", "P", "P", "P", "P", "O", "O", "Ga", "Ga", "O", "O", "Ga", "Ga", "O", "O", "O", "O", "Ga", "Ga", "O", "O", "Ga", "Ga", "O", "O", "O", "O", "Ga", "Ga", "O", "O", "Ga", "Ga", "O", "O", "O", "O", "Ga", "Ga", "O", "O", "Ga", "Ga", "O", "O", "O", "O", "Ga", "Ga", "O", "O", "Ga", "Ga", "O", "O", "O", "O", "Ga", "Ga", "O", "O", "Ga", "Ga", "O", "O", "O", "O", "Ga", "Ga", "O", "O", "Ga", "Ga", "O", "O", "O", "O", "Ga", "Ga", "O", "O", "Ga", "Ga", "O", "O", "P", "P", "P", "P", "Cr", "Cr", "Cr", "Cr", "P", "P", "P", "P", "P", "P", "P", "P", "Cr", "Cr", "Cr", "Cr", "P", "P", "P", "P", "P", "P", "P", "P", "Cr", "Cr", "Cr", "Cr", "P", "P", "P", "P"], "cartesian_positions_angstrom": [[-3.039, -3.31, -14.869], [-0.0, -3.31, -14.869], [-4.558, -6.008, -14.566], [-1.52, -6.008, -14.566], [-1.521, -1.548, -14.013], [-4.559, -1.548, -14.014], [-4.56, -4.119, -13.294], [-1.521, -4.119, -13.294], [-0.0, -2.506, -12.436], [-3.038, -2.506, -12.436], [-3.039, -5.715, -12.422], [-0.001, -5.715, -12.422], [-3.038, -6.002, -10.769], [-0.002, -6.001, -10.768], [-0.0, -2.765, -10.149], [-3.038, -2.765, -10.149], [-4.558, -3.782, -9.822], [-1.519, -3.783, -9.822], [-1.521, -5.659, -9.471], [-4.559, -5.659, -9.472], [-0.001, -1.413, -8.866], [-3.04, -1.413, -8.866], [0.0, -5.509, -8.141], [-3.04, -5.51, -8.14], [-1.52, -1.279, -7.404], [-4.558, -1.28, -7.404], [-1.52, -3.186, -7.134], [-4.558, -3.187, -7.135], [-3.039, -4.171, -6.794], [-0.001, -4.171, -6.794], [-0.001, -0.914, -6.281], [-3.039, -0.914, -6.281], [-3.039, -4.655, -5.047], [-0.0, -4.655, -5.047], [0.0, -1.377, -4.484], [-3.038, -1.377, -4.484], [-4.557, -2.371, -4.196], [-1.519, -2.371, -4.196], [-4.557, -4.28, -3.866], [-1.519, -4.28, -3.866], [0.0, -0.043, -3.178], [-3.038, -0.043, -3.178], [-3.038, -4.115, -2.462], [0.0, -4.115, -2.462], [-3.038, -6.005, -1.775], [0.0, -6.005, -1.775], [-4.557, -1.787, -1.445], [-1.519, -1.787, -1.445], [-3.038, -2.78, -1.156], [0.0, -2.78, -1.156], [-4.557, -5.652, -0.616], [-1.519, -5.652, -0.616], [-3.038, -3.248, 0.616], [0.0, -3.248, 0.616], [-4.557, -6.119, 1.156], [-1.519, -6.119, 1.156], [-4.557, -0.985, 1.445], [-1.519, -0.985, 1.445], [-4.557, -2.894, 1.775], [-1.519, -2.894, 1.775], [-4.557, -4.785, 2.462], [-1.519, -4.785, 2.462], [-3.038, -2.729, 3.178], [0.0, -2.729, 3.178], [-3.038, -4.619, 3.866], [0.0, -4.619, 3.866], [-4.557, -0.401, 4.196], [-1.519, -0.401, 4.196], [-3.038, -1.394, 4.484], [0.0, -1.394, 4.484], [-4.557, -4.244, 5.048], [-1.519, -4.244, 5.047], [-3.038, -1.856, 6.281], [0.0, -1.857, 6.281], [-1.517, -4.728, 6.795], [-4.556, -4.728, 6.795], [0.002, -5.713, 7.134], [-3.037, -5.713, 7.134], [-4.557, -1.492, 7.403], [-1.519, -1.492, 7.404], [-1.518, -3.389, 8.139], [-4.556, -3.388, 8.139], [0.002, -1.358, 8.866], [-3.037, -1.358, 8.865], [-3.036, -3.239, 9.472], [0.002, -3.239, 9.472], [-3.036, -5.116, 9.82], [0.002, -5.116, 9.82], [-3.036, -0.004, 10.146], [0.002, -0.004, 10.147], [-4.553, -2.901, 10.766], [-1.514, -2.901, 10.767], [-4.55, -3.18, 12.421], [-1.512, -3.18, 12.422], [-3.032, -0.266, 12.434], [0.006, -0.266, 12.434], [0.006, -4.779, 13.29], [-3.033, -4.779, 13.29], [-4.551, -1.222, 14.008], [-1.513, -1.221, 14.008], [0.009, -2.887, 14.56], [-3.029, -2.887, 14.56], [-4.548, -5.586, 14.866], [-1.51, -5.586, 14.866], [-4.548, -0.796, 16.437], [-1.51, -0.796, 16.437], [0.01, -3.482, 16.663], [-3.028, -3.482, 16.663], [-4.55, -5.172, 17.204], [-1.512, -5.172, 17.204], [0.008, -1.644, 18.114], [-3.03, -1.644, 18.114], [-4.546, -3.317, 18.63], [-1.508, -3.317, 18.63], [0.01, -6.019, 18.874], [-3.029, -6.019, 18.874], [0.01, -1.21, 20.487], [-3.028, -1.21, 20.487], [-1.509, -3.912, 20.727], [-4.547, -3.912, 20.727], [0.008, -5.587, 21.242], [-3.03, -5.587, 21.242], [-1.511, -2.06, 22.152], [-4.549, -2.06, 22.152], [0.011, -3.747, 22.694], [-3.027, -3.747, 22.694], [-3.028, -0.307, 22.924], [0.01, -0.307, 22.924]]}, "structure_relaxed_in_r2scan": {"lattice_angstrom": [[-6.077, 0.0, 0.0], [1.519, -6.128, 0.0], [-1.502, 1.795, 39.335]], "species": ["P", "P", "P", "P", "Cr", "Cr", "Cr", "Cr", "P", "P", "P", "P", "O", "O", "Ga", "Ga", "O", "O", "Ga", "Ga", "O", "O", "O", "O", "Ga", "Ga", "O", "O", "Ga", "Ga", "O", "O", "O", "O", "Ga", "Ga", "O", "O", "Ga", "Ga", "O", "O", "O", "O", "Ga", "Ga", "O", "O", "Ga", "Ga", "O", "O", "O", "O", "Ga", "Ga", "O", "O", "Ga", "Ga", "O", "O", "O", "O", "Ga", "Ga", "O", "O", "Ga", "Ga", "O", "O", "O", "O", "Ga", "Ga", "O", "O", "Ga", "Ga", "O", "O", "O", "O", "Ga", "Ga", "O", "O", "Ga", "Ga", "O", "O", "P", "P", "P", "P", "Cr", "Cr", "Cr", "Cr", "P", "P", "P", "P", "P", "P", "P", "P", "Cr", "Cr", "Cr", "Cr", "P", "P", "P", "P", "P", "P", "P", "P", "Cr", "Cr", "Cr", "Cr", "P", "P", "P", "P"], "cartesian_positions_angstrom": [[-3.04, -3.392, -14.858], [-0.002, -3.392, -14.858], [-4.561, -6.071, -14.533], [-1.523, -6.071, -14.533], [-1.52, -1.618, -13.948], [-4.558, -1.618, -13.948], [-4.56, -4.187, -13.291], [-1.522, -4.187, -13.291], [-0.004, -2.568, -12.409], [-3.042, -2.568, -12.409], [-3.04, -5.78, -12.428], [-0.002, -5.78, -12.428], [-3.037, -5.993, -10.736], [0.001, -5.993, -10.736], [-0.0, -2.746, -10.134], [-3.038, -2.746, -10.134], [-4.557, -3.757, -9.736], [-1.519, -3.757, -9.736], [-1.518, -5.639, -9.493], [-4.557, -5.639, -9.493], [0.0, -1.396, -8.813], [-3.038, -1.396, -8.813], [0.0, -5.493, -8.114], [-3.038, -5.493, -8.114], [-1.519, -1.252, -7.411], [-4.557, -1.252, -7.411], [-1.519, -3.157, -7.056], [-4.557, -3.157, -7.056], [-3.038, -4.156, -6.8], [0.0, -4.156, -6.8], [-0.0, -0.89, -6.252], [-3.038, -0.89, -6.252], [-3.038, -4.633, -5.025], [0.0, -4.634, -5.025], [0.0, -1.377, -4.484], [-3.038, -1.377, -4.484], [-4.557, -2.371, -4.196], [-1.519, -2.371, -4.196], [-4.557, -4.28, -3.866], [-1.519, -4.28, -3.866], [0.0, -0.043, -3.178], [-3.038, -0.043, -3.178], [-3.038, -4.115, -2.462], [0.0, -4.115, -2.462], [-3.038, -6.005, -1.775], [0.0, -6.005, -1.775], [-4.557, -1.787, -1.445], [-1.519, -1.787, -1.445], [-3.038, -2.78, -1.156], [0.0, -2.78, -1.156], [-4.557, -5.652, -0.616], [-1.519, -5.652, -0.616], [-3.038, -3.248, 0.616], [0.0, -3.248, 0.616], [-4.557, -6.119, 1.156], [-1.519, -6.119, 1.156], [-4.557, -0.985, 1.445], [-1.519, -0.985, 1.445], [-4.557, -2.894, 1.775], [-1.519, -2.894, 1.775], [-4.557, -4.785, 2.462], [-1.519, -4.785, 2.462], [-3.038, -2.729, 3.178], [0.0, -2.729, 3.178], [-3.038, -4.619, 3.866], [0.0, -4.619, 3.866], [-4.557, -0.401, 4.196], [-1.519, -0.401, 4.196], [-3.038, -1.394, 4.484], [0.0, -1.394, 4.484], [-4.557, -4.271, 5.027], [-1.519, -4.271, 5.027], [-3.038, -1.887, 6.251], [0.001, -1.887, 6.251], [-1.519, -4.755, 6.8], [-4.557, -4.755, 6.8], [0.0, -5.754, 7.056], [-3.038, -5.754, 7.056], [-4.557, -1.531, 7.413], [-1.518, -1.531, 7.412], [-1.518, -3.42, 8.116], [-4.557, -3.42, 8.115], [0.0, -1.391, 8.816], [-3.037, -1.391, 8.816], [-3.038, -3.277, 9.494], [0.001, -3.277, 9.494], [-3.037, -5.159, 9.74], [0.001, -5.159, 9.74], [-3.037, -0.041, 10.138], [0.001, -0.041, 10.138], [-4.557, -2.929, 10.739], [-1.519, -2.929, 10.739], [-4.554, -3.151, 12.431], [-1.516, -3.151, 12.43], [-3.032, -0.235, 12.411], [0.006, -0.235, 12.411], [0.004, -4.746, 13.294], [-3.034, -4.746, 13.294], [-4.555, -1.187, 13.951], [-1.517, -1.187, 13.95], [0.005, -2.863, 14.537], [-3.033, -2.863, 14.537], [-4.554, -5.544, 14.861], [-1.516, -5.544, 14.861], [-4.555, -0.773, 16.428], [-1.517, -0.773, 16.428], [0.014, -3.442, 16.65], [-3.025, -3.442, 16.65], [-4.558, -5.14, 17.201], [-1.52, -5.14, 17.201], [0.013, -1.598, 18.092], [-3.025, -1.598, 18.092], [-4.56, -3.285, 18.611], [-1.521, -3.285, 18.611], [0.01, -5.971, 18.86], [-3.028, -5.971, 18.86], [0.009, -1.178, 20.479], [-3.029, -1.178, 20.479], [-1.498, -3.862, 20.728], [-4.536, -3.862, 20.728], [0.006, -5.549, 21.246], [-3.032, -5.549, 21.246], [-1.499, -2.007, 22.138], [-4.538, -2.007, 22.138], [0.005, -3.705, 22.689], [-3.033, -3.705, 22.689], [-3.022, -0.245, 22.911], [0.017, -0.245, 22.911]]}}], "notes_on_the_results": {"notes": ["at electron barriers under 0.31 eV the Fermi level is inside r²SCAN's own conduction band, whose electrons may hold the barrier up", "the valence edge is the highest level on the k-mesh, without spin–orbit coupling, so the gap and the hole barrier may be a little over this method's converged values"]}, "run_times": ["structure search with the learned potential PET-MAD, 3 runs (128 atoms): 644 to 816 s each on 16 vCPUs (AMD EPYC).", "r²SCAN relaxation, 2 runs (128 atoms): 222 to 269 s each on 16 vCPUs (Intel Xeon).", "r²SCAN single point (128 atoms): 678 s on 16 vCPUs (Intel Xeon).", "r²SCAN single point (128 atoms): 142 s on 16 vCPUs (Intel Xeon)."]}